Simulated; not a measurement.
{"formula": "ScNbAs", "space_group": "Pnma", "property": "electric field gradients and quadrupole couplings", "method": {"name": "r²SCAN", "program": "dft", "known_error": "In our tests on 74 crystals, 83 quadrupole couplings of various elements lay typically 10% from the measured ones, and within 25% four times in five, though small ones can be far off."}, "notes": ["The gradients are for atoms at rest. Vzz is the tensor's principal value of largest size. A coupling is the size of eQVzz/h, for the isotope's tabulated quadrupole moment Q (Stone, IAEA, INDC(NDS)-0833, 2021)."], "caution": "Some of these results are doubtful; see the notes after them.", "structure": {"cell": {"a": 7.059, "b": 3.654, "c": 8.52}, "sites": [["Sc", "4c", 0.0462, 0.25, 0.1625], ["Nb", "4c", 0.1287, 0.25, 0.5551], ["As", "4c", 0.2512, 0.25, 0.8556]], "relaxed_in": "r²SCAN", "starting_structure": "a calculated one from the Alexandria database"}, "values": {"sites": {"Sc": {"Vzz_1e21_V_per_m2": 0.85, "asymmetry": 0.63, "isotope": "45Sc", "quadrupole_coupling_size_MHz": 4.5, "highest_NQR_line_MHz": 0.924}, "Nb": {"Vzz_1e21_V_per_m2": -3.2, "asymmetry": 0.23, "isotope": "93Nb", "quadrupole_coupling_size_MHz": 24.8, "highest_NQR_line_MHz": 4.11}, "As": {"Vzz_1e21_V_per_m2": 4.71, "asymmetry": 0.08, "Vzz_axis": "at 86° to its shortest bond (to Nb)", "isotope": "75As", "quadrupole_coupling_size_MHz": 35.4, "highest_NQR_line_MHz": 17.7}}}, "ground_state": {"method": "r²SCAN", "program": "dft", "energy_above_hull_meV_per_atom": 60, "magnetic_order": "none"}, "notes_on_the_results": {"notes": ["Among the atoms of As, Vzz lies along 2 different directions.", "By Löwdin's projections, As's p orbital along the axis of Vzz holds 1.29 electrons, and the two across it 1.29 each on average. These counts move charge from anions to cations, so they compare only between sites with like neighbours, and to about 0.03 electron. In our tests an imbalance of under 0.2 electron followed the gradient poorly.", "At Sc and Nb, a coarser mesh of k-points may change the gradient by up to a quarter, or by 0.04 × 10²¹ V/m² where it is small."]}, "run_times": {"this_property": ["r²SCAN single point with electric field gradients (12 atoms, 840 k-points): 21 s on 16 vCPUs (AMD EPYC).", "r²SCAN single point with electric field gradients (12 atoms, 400 k-points): 31 s on 4 vCPUs (AMD EPYC).", "r²SCAN single point (12 atoms, 400 k-points): 52 s on 4 vCPUs (AMD EPYC).", "Together these used 11 vCPU-minutes."]}}